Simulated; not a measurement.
{"formula": "AgIrS2", "space_group": "P2_1/m", "property": "electric field gradients and quadrupole couplings", "method": {"name": "r²SCAN", "program": "dft", "known_error": "These runs use's own PAW data, which differ from the ground state's."}, "notes": ["The gradients are for atoms at rest. Vzz is the tensor's principal value of largest size. A coupling is the size of eQVzz/h, for the isotope's tabulated quadrupole moment Q (Stone, IAEA, INDC(NDS)-0833, 2021). A site's number counts its element's sites in the structure's order.", "Spin–orbit coupling is left out, which can move the gradients at and beside Ir. In our tests it moved some heavy elements' by next to nothing, and Bi's in Bi₂Se₃ by over half.", "The remaining notes are on the crystal's structure and ground state.", "r²SCAN puts Cu's and Ag's filled d levels too high, so such a compound's gap is typically 0.6 to 1.1 eV too narrow, and can close."], "caution": "Some of these results are doubtful; see the notes after them.", "values": {"sites": {"Ag": {"Vzz_1e21_V_per_m2": -21.3, "asymmetry": 0.02}, "Ir": {"Vzz_1e21_V_per_m2": 13.8, "asymmetry": 0.01, "Vzz_axis": "at 59° to its shortest bond (to S)", "isotope": "191Ir", "quadrupole_coupling_size_MHz": 273, "highest_NQR_line_MHz": 136}, "S1": {"Vzz_1e21_V_per_m2": -0.52, "asymmetry": 0.98, "isotope": "33S", "quadrupole_coupling_size_MHz": 0.867, "highest_NQR_line_MHz": 0.498}, "S2": {"Vzz_1e21_V_per_m2": 0.45, "asymmetry": 0.98, "isotope": "33S", "quadrupole_coupling_size_MHz": 0.763, "highest_NQR_line_MHz": 0.438}}}, "structure": {"cell": {"a": 6.188, "b": 3.571, "c": 7.393, "beta": 106.18}, "sites": [["Ag", "2e", 0.2234, 0.25, 0.0012], ["Ir", "2e", 0.7499, 0.25, 0.4969], ["S", "2e", 0.1352, 0.25, 0.6661], ["S", "2e", 0.3588, 0.25, 0.3362]], "relaxed_in": "r²SCAN", "starting_structure": "a calculated one from the Alexandria database"}, "ground_state": {"method": "r²SCAN", "program": "dft", "energy_above_hull_meV_per_atom": 0, "magnetic_order": "none"}, "notes_on_the_results": {"notes": ["By Löwdin's projections in the DFT code, Ir's d orbitals hold 7.85 electrons, and dxy + dx²−y² − (dxz + dyz)/2 − dz² is −0.02, with z along the axis of Vzz. These counts move charge from anions to cations, so they compare only between sites with like neighbours, and to about 0.03 electron. A positive imbalance makes Vzz more positive, but uneven p orbitals, which aren't counted, often outweigh it.", "The gradient at Ir is less sure than the known error says.", "Where the asymmetry is near 1, Vzz's sign and axis say little."]}, "run_times": {"this_property": ["r²SCAN single point with electric field gradients (8 atoms, 240 k-points): 22 s on 4 vCPUs (Intel Xeon).", "r²SCAN single point (8 atoms, 240 k-points): 17 s on 4 vCPUs (AMD EPYC).", "Together these used 2.6 vCPU-minutes."]}}